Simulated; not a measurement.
{"formula": "Cs3Sm(PO4)2", "space_group": "P-3m1", "property": "band gap", "method": {"name": "HSE06, without phonons or spin–orbit coupling", "program": "our DFT code"}, "notes": ["Real 4f levels can lie within the gap, and absorb light below it.", "The remaining notes are on the crystal's structure and ground state.", "Sm is calculated as trivalent, with its 4f electrons held in the core, so their moment and levels are left out. Its PAW file is pslibrary's, regenerated with an added f projector that was set by agreement with VASP.", "Sm's empty 4f level may really lie below the conduction band, and narrow the gap."], "values": {"band_gap_eV": 6.44, "gap_type": "indirect", "valence_top_at": "A", "conduction_bottom_at": "Γ", "least_direct_gap_eV": 6.57, "least_direct_gap_at": "Γ"}, "structure": {"cell": {"a": 5.847, "c": 8.605}, "sites": [["Cs", "1a", 0, 0, 0], ["Cs", "2d", "1/3", "2/3", 0.2308], ["Sm", "1b", 0, 0, 0.5], ["P", "2d", "1/3", "2/3", 0.7136], ["O", "2d", "1/3", "2/3", 0.8907], ["O", "6i", 0.189, 0.811, 0.6525]], "relaxed_in": "r²SCAN", "starting_structure": "a calculated one from the Alexandria database"}, "ground_state": {"method": "r²SCAN", "program": "our DFT code", "energy_above_hull_meV_per_atom": 0, "band_gap_eV": 5.41, "magnetic_order_without_4f_moments": "none"}, "notes_on_the_results": {"on_the_method": {"known_error": "In our tests on 19 crystals other than halides to which it gave over 6 eV, HSE06 missed the measured gap, mostly an edge of absorption, by 0.65 eV on average, and was usually too narrow."}}, "run_times": {"this_property": ["Our DFT code, HSE06 single point with band energies (14 atoms, 36 k-points, bands at 3 k-points): 62 s on 16 vCPUs (Intel Xeon)."]}}